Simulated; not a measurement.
{"series": "Sc on C's site in 4H-SiC, at each charge, as a scatterer of heat", "what_changes": "the charge", "about": "These values are gathered from the members' own records, and the series may have further members that aren't given here. A pair of members is compared in the methods that have both. The methods disagree on it if two put it in opposite orders, each by more than any stated margin, and it's otherwise too close to tell if one is within that margin. Signs are counted likewise. A percentage is null where the mean size is within the margin. Agreement between methods doesn't show that they're right.", "quantities": [{"quantity": "the thermal resistivity that 1e20 defects per cm³ add at 300 K, in m K/kW", "methods_and_checks": ["Each value is from VASP's force constants in that method, our T-matrix for one defect, and phono3py's Boltzmann equation, with our own sum over the three lowest branches. HSE06 and PBEsol take part of their force constants from r²SCAN, so the three aren't independent. Scattering by free carriers is left out, and for dopants that give them the measured added resistivity is typically four times r²SCAN's. For other impurities r²SCAN's is typically off by a factor of 1.6, either way. Both missed our pass mark of 1.5. Defects nearly always lower the conductivity, so the tally of signs says little here."], "members": [{"member": "a charge of +3", "note": "It's at 2b (0.3333, 0.6667, 0.4381). In r²SCAN the guest has moved 1.5 Å off the site of the C that it replaces, so it isn't a plain substitution, and is more like an interstitial beside a vacancy.", "r²SCAN": 5.26, "HSE06": 5.07, "PBEsol": 5.73}, {"member": "a charge of +1", "note": "It's at 2b (0.3333, 0.6667, 0.4381). In r²SCAN the guest has moved 1.5 Å off the site of the C that it replaces, so it isn't a plain substitution, and is more like an interstitial beside a vacancy.", "r²SCAN": 3.72, "HSE06": 3.57, "PBEsol": 4.04}], "agreement": {"all methods": {"on_each_member's_sign": {"agree": 2, "disagree": 0}, "on_each_pair's_order": {"agree": 1, "disagree": 0}}, "HSE06 against r²SCAN": {"on_each_member's_sign": {"agree": 2, "disagree": 0}, "on_each_pair's_order": {"agree": 1, "disagree": 0}, "mean_difference": -0.17, "mean_absolute_difference_as_percent_of_the_mean_size": 3.8, "mean_absolute_difference_in_changes_between_members_as_percent_of_their_mean_size": 2.6}, "PBEsol against r²SCAN": {"on_each_member's_sign": {"agree": 2, "disagree": 0}, "on_each_pair's_order": {"agree": 1, "disagree": 0}, "mean_difference": 0.395, "mean_absolute_difference_as_percent_of_the_mean_size": 8.8, "mean_absolute_difference_in_changes_between_members_as_percent_of_their_mean_size": 9.7}}}, {"quantity": "the fall in the conductivity, as a mean over directions, at 300 K with 1e20 defects per cm³, in per cent", "methods_and_checks": ["Each value is from VASP's force constants in that method, our T-matrix for one defect, and phono3py's Boltzmann equation, with our own sum over the three lowest branches. HSE06 and PBEsol take part of their force constants from r²SCAN, so the three aren't independent. Scattering by free carriers is left out, and for dopants that give them the measured added resistivity is typically four times r²SCAN's. For other impurities r²SCAN's is typically off by a factor of 1.6, either way. Both missed our pass mark of 1.5. Defects nearly always lower the conductivity, so the tally of signs says little here."], "members": [{"member": "a charge of +3", "note": "It's at 2b (0.3333, 0.6667, 0.4381). In r²SCAN the guest has moved 1.5 Å off the site of the C that it replaces, so it isn't a plain substitution, and is more like an interstitial beside a vacancy.", "r²SCAN": 68.4, "HSE06": 69.7, "PBEsol": 70.4}, {"member": "a charge of +1", "note": "It's at 2b (0.3333, 0.6667, 0.4381). In r²SCAN the guest has moved 1.5 Å off the site of the C that it replaces, so it isn't a plain substitution, and is more like an interstitial beside a vacancy.", "r²SCAN": 60.5, "HSE06": 61.8, "PBEsol": 62.6}], "agreement": {"margin": 1.0, "all methods": {"on_each_member's_sign": {"agree": 2, "disagree": 0}, "on_each_pair's_order": {"agree": 1, "disagree": 0}}, "HSE06 against r²SCAN": {"on_each_member's_sign": {"agree": 2, "disagree": 0}, "on_each_pair's_order": {"agree": 1, "disagree": 0}, "mean_difference": 1.3, "mean_absolute_difference_as_percent_of_the_mean_size": 2.0, "mean_absolute_difference_in_changes_between_members_as_percent_of_their_mean_size": 0.0}, "PBEsol against r²SCAN": {"on_each_member's_sign": {"agree": 2, "disagree": 0}, "on_each_pair's_order": {"agree": 1, "disagree": 0}, "mean_difference": 2.05, "mean_absolute_difference_as_percent_of_the_mean_size": 3.2, "mean_absolute_difference_in_changes_between_members_as_percent_of_their_mean_size": 1.3}}}, {"quantity": "the guest's mean stiffness against being moved alone, as a change in per cent from that of the atom that it replaces", "methods_and_checks": ["Each value is from VASP's force constants in that method, our T-matrix for one defect, and phono3py's Boltzmann equation, with our own sum over the three lowest branches. HSE06 and PBEsol take part of their force constants from r²SCAN, so the three aren't independent. Scattering by free carriers is left out, and for dopants that give them the measured added resistivity is typically four times r²SCAN's. For other impurities r²SCAN's is typically off by a factor of 1.6, either way. Both missed our pass mark of 1.5."], "members": [{"member": "a charge of +3", "note": "It's at 2b (0.3333, 0.6667, 0.4381). In r²SCAN the guest has moved 1.5 Å off the site of the C that it replaces, so it isn't a plain substitution, and is more like an interstitial beside a vacancy.", "r²SCAN": -10.0, "HSE06": -10.0, "PBEsol": -9.0}, {"member": "a charge of +1", "note": "It's at 2b (0.3333, 0.6667, 0.4381). In r²SCAN the guest has moved 1.5 Å off the site of the C that it replaces, so it isn't a plain substitution, and is more like an interstitial beside a vacancy.", "r²SCAN": 9.0, "HSE06": 9.0, "PBEsol": 10.0}], "agreement": {"margin": 2.0, "all methods": {"on_each_member's_sign": {"agree": 2, "disagree": 0}, "on_each_pair's_order": {"agree": 1, "disagree": 0}}, "HSE06 against r²SCAN": {"on_each_member's_sign": {"agree": 2, "disagree": 0}, "on_each_pair's_order": {"agree": 1, "disagree": 0}, "mean_difference": 0.0, "mean_absolute_difference_as_percent_of_the_mean_size": 0.0, "mean_absolute_difference_in_changes_between_members_as_percent_of_their_mean_size": 0.0}, "PBEsol against r²SCAN": {"on_each_member's_sign": {"agree": 2, "disagree": 0}, "on_each_pair's_order": {"agree": 1, "disagree": 0}, "mean_difference": 1.0, "mean_absolute_difference_as_percent_of_the_mean_size": 10.5, "mean_absolute_difference_in_changes_between_members_as_percent_of_their_mean_size": 0.0}}}]}